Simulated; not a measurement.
{"formula": "Ag4InGa", "space_group": "Cmcm", "property": "electric field gradients and quadrupole couplings", "method": {"name": "r²SCAN", "program": "dft", "known_error": "In our tests on 74 crystals, 83 quadrupole couplings of various elements lay typically 10% from the measured ones, and within 25% four times in five, though small ones can be far off."}, "notes": ["The gradients are for atoms at rest. Vzz is the tensor's principal value of largest size. A coupling is the size of eQVzz/h, for the isotope's tabulated quadrupole moment Q (Stone, IAEA, INDC(NDS)-0833, 2021). A site's number counts its element's sites in the structure's order.", "Spin–orbit coupling is left out, which can move the gradients at and beside In. In our tests it moved some heavy elements' by next to nothing, and Bi's in Bi₂Se₃ by over half."], "caution": "Some of these results are doubtful; see the notes after them.", "values": {"sites": {"Ag1": {"Vzz_1e21_V_per_m2": -2.02, "asymmetry": 0.25}, "Ag2": {"Vzz_1e21_V_per_m2": 2.89, "asymmetry": 0.56}, "In": {"Vzz_1e21_V_per_m2": -5.21, "asymmetry": 0.9, "isotope": "115In", "quadrupole_coupling_size_MHz": 97.3, "highest_NQR_line_MHz": 15.1}, "Ga": {"Vzz_1e21_V_per_m2": 2.16, "asymmetry": 0.38, "Vzz_axis": "along a (towards a neighbouring Ag)", "isotope": "69Ga", "quadrupole_coupling_size_MHz": 8.91, "highest_NQR_line_MHz": 4.56}}}, "structure": {"cell": {"a": 8.641, "b": 11.045, "c": 4.545}, "sites": [["Ag", "8g", 0.1649, 0.1693, 0.25], ["Ag", "8g", 0.1706, 0.4267, 0.25], ["In", "4c", 0, 0.6765, 0.25], ["Ga", "4c", 0, 0.9362, 0.25]], "relaxed_in": "r²SCAN", "starting_structure": "a calculated one from the Alexandria database"}, "ground_state": {"method": "r²SCAN", "program": "dft", "energy_above_hull_meV_per_atom": 41, "magnetic_order": "none"}, "notes_on_the_results": {"notes": ["By Löwdin's projections, Ga's p orbital along the axis of Vzz holds 0.85 electrons, and the two across it 0.81 each on average. These counts move charge from anions to cations, so they compare only between sites with like neighbours, and to about 0.03 electron. In our tests an imbalance of under 0.2 electron followed the gradient poorly.", "At Ag1, Ag2 and In, a coarser mesh of k-points may change the gradient by up to a quarter, or by 0.04 × 10²¹ V/m² where it is small.", "Where the asymmetry is near 1, Vzz's sign and axis say little.", "The remaining notes are on the crystal's structure and ground state.", "The crystal's relaxation began in space group C2/c with 12 atoms in the primitive cell, and ended within 0.03 Å of the higher symmetry of space group Cmcm."]}, "run_times": {"this_property": ["r²SCAN single point with electric field gradients, 2 runs (12 atoms): 16 s (432 k-points) and 28 s (896 k-points) on 16 vCPUs (Intel Xeon).", "r²SCAN single point (12 atoms, 432 k-points): 27 s on 16 vCPUs (Intel Xeon).", "Together these used 19 vCPU-minutes."]}}